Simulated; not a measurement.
{"material": "amorphous SiO₂/largely crystalline HfO₂ with an oxide layer of 75% Ag and 25% Mg", "family": "dipole layers between amorphous silica and largely crystalline hafnia", "design": {"dopant": "Mg", "codopant": "Ag", "share": 75}, "added_cations_1e14_per_cm2": {"Ag": 5.44, "Mg": 1.81}, "method": "Learned potentials made this structure. NEP89 quenched the two films, and PET-MAD relaxed them, and then, with every mass set to 25 u, melted the middle of the stack at 5000 K, held it at 3200 K for 4.5 ps, cooled it to 1400 K in 9 ps and then to 100 K, and relaxed it. r²SCAN at 500 eV (PAW, Γ point, dipole correction) then relaxed it for up to 12 steps, towards 0.12 eV/Å. Atoms tagged 0 stayed where the potentials put them, and those tagged 2 moved as one body. The undoped stacks' and crystalline oxides' values were calculated beforehand in the DFT code, with the same PAW files. A threshold shift is the vacuum step of a blank, which is the same stack with a layer of HfO₂, less this stack's.", "check_against_measurements": "This method missed its check: for six elements, differences between mean shifts were 0.32 V off, where 0.25 was allowed and predicting no change gives 0.44. That supports a large change's direction, and not its size. The other quantities are unchecked. No measured shift was compared for Ag.", "limits": "There is no silicon channel, gate metal or fixed charge, and the layer was put at the interface by hand. The potentials have no explicit long-range electrostatics. PET-MAD's energies favour large dipoles more than r²SCAN's do, so it probably exaggerates differences between layers. The slab's free faces can set its gap. The melt's height is fixed by an assumed volume for each oxide, which the added thickness mostly repeats.", "note": "This is one small glass. Its step scatters from glass to glass by 0.6 to 1.2 V, depending on the layer, so only the mean of many is a prediction. A state's shares are as the DFT code divides it among the atoms, and another division would give other shares.", "zero_of_the_shifts": "The blank only adds HfO₂ to HfO₂, which should shift nothing, yet its vacuum step lies 0.26 ± 0.05 V from that of the stack with no layer, for an unknown cause. So the zero of these shifts is unsure by about that much, and those from the blank were mostly more negative than the measured ones.", "threshold_shift_of_all_cells_V": {"mean": -0.831, "standard_error": 0.078, "cells": 123, "mean_from_the_stack_with_no_layer": -0.569}, "r2SCAN": {"vacuum_step_hafnia_less_silica_eV": -1.671, "slab_gap_eV": 2.602, "highest_filled_state_shares": {"Si": 0.01, "O": 0.44, "Hf": 0.02, "Ag": 0.53, "Mg": 0.0}, "lowest_empty_state_shares": {"Si": 0.03, "O": 0.42, "Hf": 0.07, "Ag": 0.47, "Mg": 0.01}, "threshold_shift_V": -0.112, "largest_force_left_eV_per_angstrom": 0.088, "dopants": {"Ag": {"effective_coordination_number": 2.99, "oxygen_bond_angstrom": 2.335, "share_of_its_oxygens_on_Si": 0.71, "share_of_its_oxygens_on_Hf": 0.43}, "Mg": {"effective_coordination_number": 5.02, "oxygen_bond_angstrom": 2.074, "share_of_its_oxygens_on_Si": 0.44, "share_of_its_oxygens_on_Hf": 0.67}}, "Si_O_Si_bridges": 43, "oxygens_on_one_Si": 11, "O_O_bonds": 0}, "structure_from_the_learned_potentials": {"cell_angstrom": [10.5, 10.5, 29.0], "elements": "Si Si Si O O Si O Si O O O O O Si O Si O Si O O O Si O O Si O O O O O Si Si Si O Si Si O Si O O O O Si O Si O O O O O Si Si O O O Si Si O O O Si O O Si O O O O O O O O O O Hf O Hf Hf Hf O O Hf O O O O O O Hf Hf O Hf Hf O O Hf Hf O O Hf Hf Hf O O O Hf O Hf O Hf Hf O O O O O Hf O O Hf O O O O O O O O O O Hf O O O O O Hf O O Hf O O O Hf O O Ag O Mg O Ag Ag Ag Mg O Ag Ag", "tags": "0111111110000101010111011111001000110011111001111100000000010000100101112111222211211221122121221212212121112212111211221111212112112221212222211111111111111", "positions_angstrom": [[6.223, 4.49, 6.815], [5.973, 4.237, 9.895], [8.403, 2.635, 10.97], [2.105, 7.339, 10.617], [4.742, 8.921, 13.331], [1.431, 5.838, 10.584], [1.195, 4.922, 9.272], [2.816, 6.931, 16.098], [2.052, 10.069, 11.268], [4.187, 0.811, 6.164], [7.568, 8.087, 6.266], [6.368, 3.982, 8.343], [7.666, 4.291, 6.067], [7.766, 8.552, 15.035], [9.73, 7.758, 7.747], [4.601, 10.438, 13.919], [4.166, 2.169, 8.359], [2.999, 0.832, 11.619], [9.373, 4.705, 8.002], [8.679, 2.42, 12.55], [3.362, 0.72, 13.196], [6.238, 9.226, 12.43], [4.89, 8.663, 6.62], [4.618, 3.044, 15.781], [9.533, 7.15, 11.789], [6.085, 5.795, 10.166], [8.196, 7.246, 10.846], [6.929, 10.013, 11.124], [3.679, 10.112, 8.458], [10.27, 10.38, 7.475], [7.418, 0.035, 9.685], [9.988, 9.17, 8.489], [6.169, 7.696, 7.075], [6.127, 0.39, 8.64], [6.675, 7.276, 10.239], [3.402, 3.72, 11.596], [9.416, 6.224, 5.718], [9.2, 7.764, 6.212], [9.68, 3.44, 10.355], [4.054, 3.852, 13.052], [8.37, 7.239, 15.668], [4.339, 0.269, 15.469], [1.296, 8.764, 10.672], [8.571, 9.499, 9.166], [10.389, 3.931, 9.014], [5.779, 7.925, 11.433], [8.246, 1.389, 9.971], [7.022, 3.485, 10.869], [2.38, 4.994, 11.576], [6.046, 0.364, 13.287], [9.216, 4.729, 6.371], [3.746, 9.859, 6.838], [6.428, 7.874, 8.699], [5.076, 3.48, 6.21], [2.205, 9.547, 6.297], [0.645, 10.102, 6.142], [0.906, 2.618, 6.472], [0.977, 9.071, 9.109], [0.717, 1.18, 5.67], [4.488, 3.81, 10.391], [3.995, 2.358, 6.738], [5.842, 6.102, 6.777], [2.51, 2.918, 6.346], [4.596, 0.791, 9.121], [4.357, 0.758, 10.71], [0.59, 2.769, 8.092], [10.373, 3.712, 5.795], [10.431, 8.531, 11.558], [10.183, 8.895, 5.446], [10.414, 5.99, 11.073], [7.421, 8.637, 13.438], [2.477, 2.354, 11.398], [9.736, 4.667, 21.731], [6.407, 8.666, 18.425], [10.058, 2.714, 16.243], [2.681, 6.134, 17.609], [0.986, 0.532, 22.024], [6.235, 8.44, 23.121], [2.731, 3.194, 23.124], [6.235, 9.914, 21.732], [4.457, 0.669, 19.948], [9.609, 1.809, 19.368], [6.235, 1.942, 21.539], [0.888, 0.759, 19.849], [6.293, 5.639, 17.783], [4.483, 1.897, 23.496], [0.985, 1.902, 23.496], [9.142, 8.783, 18.483], [7.96, 9.992, 17.499], [9.735, 3.196, 23.124], [2.736, 9.917, 21.738], [9.963, 7.287, 19.36], [6.232, 3.193, 23.123], [9.271, 1.07, 17.492], [0.985, 7.15, 23.497], [9.738, 8.445, 23.125], [4.882, 9.544, 17.208], [2.736, 1.944, 21.538], [8.053, 6.204, 19.801], [4.485, 0.53, 22.023], [4.483, 5.779, 22.017], [6.223, 6.976, 19.345], [6.238, 7.191, 21.534], [5.189, 3.312, 18.57], [7.981, 1.898, 23.495], [2.631, 10.287, 19.437], [4.483, 6.081, 19.882], [6.152, 1.84, 19.367], [7.986, 7.147, 23.49], [0.984, 5.784, 22.021], [4.418, 4.428, 17.124], [0.981, 4.344, 23.55], [7.978, 0.648, 19.843], [3.129, 0.38, 17.63], [10.393, 3.277, 18.14], [4.484, 4.338, 23.545], [3.019, 1.822, 16.234], [1.061, 5.895, 19.838], [9.741, 1.946, 21.54], [2.736, 8.443, 23.123], [1.332, 7.321, 15.596], [8.279, 3.668, 16.303], [3.74, 5.776, 15.41], [6.532, 9.143, 15.974], [7.983, 4.34, 23.546], [6.237, 0.663, 17.728], [9.738, 9.917, 21.737], [2.644, 3.452, 17.387], [3.876, 8.679, 18.96], [6.234, 4.664, 21.731], [2.723, 7.074, 19.446], [3.726, 8.232, 16.3], [4.486, 7.145, 23.49], [2.734, 7.194, 21.537], [9.746, 7.196, 21.537], [7.939, 3.177, 19.24], [7.984, 5.779, 22.019], [1.299, 8.529, 19.378], [2.732, 4.666, 21.735], [7.985, 0.529, 22.024], [4.487, 9.587, 23.548], [7.984, 9.589, 23.549], [0.987, 9.592, 23.554], [8.131, 4.719, 17.951], [1.146, 1.486, 15.65], [9.81, 5.935, 17.839], [9.162, 4.461, 13.152], [0.399, 4.439, 15.613], [1.098, 4.807, 17.824], [9.481, 6.62, 13.308], [2.2, 4.188, 14.323], [4.339, 6.525, 13.198], [5.897, 2.717, 13.756], [10.081, 6.379, 15.285], [8.805, 9.826, 15.471], [8.599, 0.898, 14.012], [0.742, 9.583, 15.686]]}, "structure_after_r2SCAN": {"cell_angstrom": [10.5, 10.5, 29.0], "elements": "Si Si Si O O Si O Si O O O O O Si O Si O Si O O O Si O O Si O O O O O Si Si Si O Si Si O Si O O O O Si O Si O O O O O Si Si O O O Si Si O O O Si O O Si O O O O O O O O O O Hf O Hf Hf Hf O O Hf O O O O O O Hf Hf O Hf Hf O O Hf Hf O O Hf Hf Hf O O O Hf O Hf O Hf Hf O O O O O Hf O O Hf O O O O O O O O O O Hf O O O O O Hf O O Hf O O O Hf O O Ag O Mg O Ag Ag Ag Mg O Ag Ag", "tags": "0111111110000101010111011111001000110011111001111100000000010000100101112111222211211221122121221212212121112212111211221111212112112221212222211111111111111", "positions_angstrom": [[6.223, 4.49, 6.815], [5.946, 4.257, 9.877], [8.378, 2.683, 10.988], [2.075, 7.357, 10.628], [4.667, 9.162, 13.205], [1.391, 5.864, 10.598], [1.157, 4.957, 9.281], [2.797, 7.348, 15.735], [2.006, 10.101, 11.258], [4.187, 0.811, 6.164], [7.568, 8.087, 6.266], [6.368, 3.982, 8.343], [7.666, 4.291, 6.067], [7.672, 8.655, 14.989], [9.73, 7.758, 7.747], [4.626, 10.705, 13.729], [4.166, 2.169, 8.359], [2.923, 0.897, 11.525], [9.373, 4.705, 8.002], [8.599, 2.564, 12.588], [3.285, 0.904, 13.104], [6.165, 9.295, 12.376], [4.89, 8.663, 6.62], [4.74, 3.446, 15.559], [9.487, 7.205, 11.763], [6.066, 5.807, 10.169], [8.172, 7.271, 10.804], [6.86, 9.924, 11.022], [3.679, 10.112, 8.458], [10.27, 10.38, 7.475], [7.421, 0.042, 9.665], [9.988, 9.17, 8.489], [6.169, 7.696, 7.075], [6.127, 0.39, 8.64], [6.645, 7.291, 10.237], [3.349, 3.702, 11.498], [9.416, 6.224, 5.718], [9.2, 7.764, 6.212], [9.66, 3.454, 10.35], [3.978, 3.692, 12.964], [8.148, 7.27, 15.615], [4.44, 0.677, 15.251], [1.275, 8.783, 10.672], [8.571, 9.499, 9.166], [10.389, 3.931, 9.014], [5.729, 7.89, 11.461], [8.238, 1.376, 10.064], [6.98, 3.496, 10.853], [2.369, 5.009, 11.552], [6.073, 0.546, 13.087], [9.216, 4.729, 6.371], [3.746, 9.859, 6.838], [6.428, 7.874, 8.699], [5.076, 3.48, 6.21], [2.205, 9.547, 6.297], [0.645, 10.102, 6.142], [0.906, 2.618, 6.472], [0.977, 9.071, 9.109], [0.717, 1.18, 5.67], [4.446, 3.853, 10.319], [3.995, 2.358, 6.738], [5.842, 6.102, 6.777], [2.51, 2.918, 6.346], [4.596, 0.791, 9.121], [4.327, 0.776, 10.699], [0.59, 2.769, 8.092], [10.373, 3.712, 5.795], [10.392, 8.574, 11.526], [10.183, 8.895, 5.446], [10.397, 6.012, 11.145], [7.324, 8.717, 13.4], [2.381, 2.386, 11.185], [9.643, 5.11, 21.344], [6.277, 9.146, 18.271], [10.077, 3.074, 15.897], [2.628, 6.541, 17.239], [0.894, 0.975, 21.637], [6.143, 8.884, 22.734], [2.639, 3.637, 22.736], [6.143, 10.357, 21.344], [4.362, 1.108, 19.557], [9.513, 2.289, 18.985], [6.142, 2.385, 21.151], [0.766, 1.203, 19.477], [6.177, 6.06, 17.39], [4.391, 2.34, 23.109], [0.892, 2.345, 23.109], [8.977, 9.173, 18.243], [7.874, 10.431, 17.265], [9.642, 3.639, 22.736], [2.644, 10.36, 21.35], [9.904, 7.692, 18.998], [6.139, 3.636, 22.735], [9.21, 1.489, 17.106], [0.892, 7.593, 23.109], [9.646, 8.888, 22.738], [4.803, 9.976, 16.983], [2.643, 2.388, 21.15], [7.988, 6.591, 19.397], [4.392, 0.974, 21.635], [4.39, 6.222, 21.629], [6.158, 7.37, 18.991], [6.146, 7.634, 21.147], [5.022, 3.805, 18.365], [7.888, 2.341, 23.107], [2.512, 10.772, 19.046], [4.391, 6.543, 19.507], [6.052, 2.321, 18.99], [7.893, 7.591, 23.102], [0.892, 6.227, 21.633], [4.368, 4.852, 16.813], [0.888, 4.788, 23.162], [7.895, 1.104, 19.451], [3.009, 0.857, 17.252], [10.401, 3.656, 17.781], [4.391, 4.782, 23.157], [3.047, 2.238, 15.779], [0.997, 6.308, 19.482], [9.648, 2.39, 21.152], [2.643, 8.886, 22.736], [1.315, 7.731, 15.218], [8.302, 4.098, 15.831], [3.716, 6.176, 15.055], [6.484, 9.414, 15.845], [7.891, 4.783, 23.158], [6.151, 1.122, 17.381], [9.645, 10.36, 21.349], [2.61, 3.822, 16.954], [3.715, 9.155, 18.628], [6.142, 5.107, 21.344], [2.622, 7.514, 19.064], [3.693, 8.647, 16.002], [4.394, 7.589, 23.102], [2.641, 7.637, 21.149], [9.653, 7.639, 21.15], [7.849, 3.654, 18.701], [7.891, 6.222, 21.631], [1.166, 8.941, 18.996], [2.639, 5.11, 21.347], [7.892, 0.972, 21.636], [4.394, 10.03, 23.161], [7.891, 10.032, 23.161], [0.895, 10.036, 23.166], [8.06, 5.246, 17.42], [1.131, 1.878, 15.239], [9.824, 6.358, 17.438], [8.602, 4.684, 13.334], [0.421, 4.832, 15.385], [1.081, 5.175, 17.422], [9.335, 6.782, 13.293], [2.13, 4.521, 14.046], [4.586, 6.54, 12.976], [6.115, 3.057, 13.682], [10.054, 6.716, 15.172], [8.81, 9.854, 15.357], [8.567, 0.929, 13.912], [0.865, 10.034, 15.204]]}, "run_times": ["melt and quench of 2 cells with the learned potential PET-MAD, 64 runs (157 atoms): 2,581 to 6,597 s each on 4 vCPUs (AMD EPYC, Intel Xeon).", "r²SCAN relaxation, 125 runs (157 atoms): 120 to 1,118 s each on 16 vCPUs (AMD EPYC, Intel Xeon).", "HSE06 single point, 4 runs (157 atoms): 373 to 488 s each on 16 vCPUs (AMD EPYC)."]}